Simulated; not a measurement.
{"formula": "Zr3Ta2Ga3", "space_group": "P6_3/mcm", "property": "relaxed structure and formation energy", "method": {"name": "r²SCAN", "program": "dft", "known_error": "On alloys and other crystals with few anions or none in our tests, it missed measured formation enthalpies by 0.05 eV per atom and volumes by 1.5% on average. Its competing phases and elements may have used any of our builds. Put on one zero, their energies agreed within 0.13 meV per atom in nine of ten, but about one magnetic run in fifty ended in another state."}, "notes": ["A learned potential took the relaxation's first steps, and DFT finished it. No distortion of lower symmetry was looked for, except any that an order of spins or orbitals brings, so the crystal may be unstable against one.", "The values with spin–orbit coupling rest on a further run, with no atom moved. All the others leave it out.", "The hull is built from a list of measured and predicted phases of these elements, in the same method. Most of those were relaxed by a learned potential and then loosely by DFT, which in a few left the potential's cell as it was.", "In our tests the cohesive energies of 22 transition metals missed by 0.4 eV per atom on average, and a compound carries its elements' errors in proportion.", "The states at the Fermi level are averaged over about 0.1 eV.", "The formation energy is relative to ω-Zr (lower in r²SCAN than its usual form), bcc Ta and α-Ga.", "Our list of phases has no other structure of this formula, so none was compared."], "values": {"formation_energy_eV_per_atom": -0.543, "energy_above_hull_meV_per_atom": 3, "cohesive_energy_eV_per_atom": 5.73, "band_gap_eV": 0.0, "states_at_fermi_level_per_eV_per_atom": 0.37, "unenhanced_sommerfeld_coefficient_mJ_per_K2_per_mol_of_atoms": 0.88, "density_g_per_cm3": 9.35, "volume_Å3_per_atom": 18.76, "magnetic_order": "none", "formation_energy_with_spin_orbit_eV_per_atom": -0.543, "band_gap_with_spin_orbit_eV": 0.0, "states_at_fermi_level_with_spin_orbit_per_eV_per_atom": 0.38, "dimensions_of_bonding": 3, "is_polar": false, "nearest_neighbours_Å": {"Ta–Ta": 2.74, "Zr–Ga": 2.76}, "neighbours": {"Zr": "5 Ga (2 at 2.76, 1 at 2.82 and 2 at 2.98 Å), 4 Ta at 3.34 Å and 6 Zr (4 at 3.38 and 2 at 3.43 Å)", "Ta": "2 Ta at 2.74 Å, 6 Ga at 2.80 Å and 6 Zr at 3.34 Å", "Ga": "5 Zr (2 at 2.76, 1 at 2.82 and 2 at 2.98 Å), 4 Ta at 2.80 Å and 2 Ga at 3.19 Å"}, "lowest_mixture_of_other_formulas": [{"formula": "ZrGa", "space_group": "I4_1/amd", "share_of_atoms": 0.75, "formation_energy_eV_per_atom": -0.724, "structure_is_from": "the Materials Project"}, {"formula": "Ta", "space_group": "P-42_1m", "share_of_atoms": 0.25, "formation_energy_eV_per_atom": -0.01, "lies_below_the_elements_reference": true, "structure_is_from": "the Materials Project"}], "energy_above_that_mixture_meV_per_atom": 3}, "structure": {"cell": {"a": 7.955, "c": 5.477}, "sites": [["Zr", "6g", 0.2491, 0, 0.25], ["Ta", "4d", "1/3", "2/3", 0], ["Ga", "6g", 0.6032, 0, 0.25]], "relaxed_in": "r²SCAN", "before_relaxation": {"source": "a calculated one from the Open Quantum Materials Database", "space_group": "P6_3/mcm", "cell": {"a": 7.981, "c": 5.488}, "sites": [["Zr", "6g", 0.2475, 0, 0.25], ["Ta", "4d", "1/3", "2/3", 0], ["Ga", "6g", 0.6028, 0, 0.25]]}}, "notes_on_the_results": {"notes": ["The relaxed crystal is itself among the listed phases, one from OQMD.", "No lower state came from starting with parallel or opposed spins."]}, "run_times": {"relaxation_and_ground_state": ["The learned potential PET-MAD, first guess at the structure, which DFT may not use (16 atoms): 18 s on 4 vCPUs (AMD EPYC).", "r²SCAN single point, 10 runs (16 atoms): from 10 s (175 k-points, light settings) to 31 s (175 k-points, spin-polarised, light settings) on 4 vCPUs (AMD EPYC), summing to 3.4 min.", "r²SCAN single point, 3 runs (spin-polarised, light settings): from 11 s (16 atoms, 175 k-points) to 39 s (32 atoms, 126 k-points) on 16 vCPUs (AMD EPYC), summing to 80 s.", "r²SCAN relaxation (16 atoms, 175 k-points, 5 steps): 8 s on 16 vCPUs (AMD EPYC).", "r²SCAN single point with band energies (16 atoms, 175 k-points, bands at 96 k-points): 11 s on 16 vCPUs (AMD EPYC).", "r²SCAN single point with density of states (16 atoms, 96 k-points, 768-point k-mesh for the density of states): 12 s on 16 vCPUs (AMD EPYC).", "r²SCAN+SOC single point with density of states (16 atoms, 96 k-points, 768-point k-mesh for the density of states): 37 s on 16 vCPUs (AMD EPYC).", "Together these used 54 vCPU-minutes."]}}